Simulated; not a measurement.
{"title": "Diffusion of Li through NbB₂, by Nb vacancies", "series": ["Guests in NbB₂, on the Nb site", "Li in conducting borides, oxides and phosphides, on a metal's site"], "method": "Plane-wave PAW DFT in our DFT code, in a neutral periodic cell of the ideal crystal, of fixed size, at 0 K, with no zero-point energy or spin–orbit coupling. The learned potential PET-OMat-S 1.0 proposed starting structures, and gives none of the values. r²SCAN relaxed them with quicker settings: a 2×2×2 k-mesh, a smearing of 0.2 eV, coarser grids, larger cores for a host's late metals, and plane waves that fade out around 390 eV. r²SCAN's energies are single points at those structures, on a 6×6×5 mesh (interpolated from a coarser one) with that cutoff at 390 eV and a search for lower electronic and magnetic states, and are extrapolated from a smearing of 0.1 eV to none. PBEsol, RPBE and optB86b-vdW gave single points on the coarse mesh, with spin only where r²SCAN has moments and with those structures stretched to each one's own lattice, and take r²SCAN's correction for the mesh.", "search": "The potential found 7 forms and tried 38 paths between them. r²SCAN then made 8 relaxations, screened the saddles that could matter by single points, and made 3 climbing-image elastic bands, from bent starts. No saddle's vibrations were calculated. The search allows one vacancy, within 5.6 Å of the guest, and at most one host atom on a wrong site, so it leaves out clusters of vacancies. This is diffusion through the perfect lattice, while in a real film grain boundaries are often much faster.", "definitions": "The migration barrier is the highest saddle of the lowest path found on which the guest can travel without end, over the defect's lowest form. The pair has to travel as a whole, so the vacancy must also get round the guest, or leave it and come back. A binding energy is positive where the two attract. The activation energies are the highest saddle over the lone guest on its site, with and without the cost of making the vacancy, and hold at low temperature while few guests are paired. But where a vacancy costs less than the binding energy, most guests on these sites are paired in equilibrium, so the one with equilibrium vacancies counts from the pair, and equals the migration barrier. Clusters aren't allowed for. A guest that prefers another sort of site has to pay that difference too. A removed host atom joins its own pure element (body-centred cubic Nb; α-rhombohedral B), so energies for different sites aren't for one equilibrium. A relaxation volume is by how much the defect would swell the crystal at a fixed shape (which the bulk modulus also assumes), and directions are on the conventional cell's three axes.", "known_errors": "Against measurements, the main method's activation energies with equilibrium vacancies, taken at a pure element's chemical potential or midway between the two and not at these records' narrower limits, were 51% off on average (2.25 eV, and at worst 101% too high, for Mo in MoSi₂) for 10 cases in TiC, ZrC, NbC, NiAl, MoSi₂, TiSi₂, CoSi₂ and TiN, and 9 were too high. That misses our mark for the values. The other functionals erred alike. The cell's size and the search's limits explain a part. The rest, which wasn't tested, is probably that real samples are off stoichiometry, and diffuse by clusters of defects or along boundaries. So diffusion in a real film may be many decades faster. The barrier wasn't checked apart from the other terms. In tests, a final mesh 1.6 times as dense moved 9 barriers by 0.01 eV on average (0.4% of their size, and 0.03 eV at most), and 21 vacancies' formation energies by 0.03 eV on average (1.4% of their size, and 0.13 eV at most). Cells of twice the size moved 14 barriers by 0.09 eV on average (3.0% of their size, and 0.39 eV at most), and 12 vacancies' formation energies by 0.07 eV on average (2.3% of their size, and 0.29 eV at most). VASP in our DFT code's place moved 7 barriers by 0.01 eV on average (0.3% of their size, and 0.02 eV at most), and 4 vacancies' formation energies by 0.01 eV on average (0.3% of their size, and 0.02 eV at most). The search can miss a lower path or form. Of 53 routes that a test searched again, twice as hard and with other potentials, 4 ended with a saddle or a resting form over 0.1 eV lower, and 2 with one that much higher, by up to 23% of the barrier. Binding energies are less sure in proportion. The denser mesh moved 7 of them by 0.03 eV on average (9% of their size, and 0.06 eV at most), and the larger cells moved 10 by 0.04 eV (10%, and 0.14 eV at most).", "host": {"name": "NbB₂", "structure": "AlB₂ type", "space_group": "P6/mmm (191)", "r²SCAN lattice constants, Å": [3.102, 3.102, 3.324], "r²SCAN bulk modulus, GPa": 297, "supercell": "192 sites, at least 12.41 Å from their images", "formation energy, eV per atom": {"r²SCAN": -0.75, "PBEsol": -0.79, "RPBE": -0.71, "optB86b-vdW": -0.74}, "r²SCAN mean Bader charges, e": {"Nb": 1.42, "B": -0.71}}, "values": {"migration barrier, eV": {"r²SCAN": 5.89, "PBEsol": 6.16, "RPBE": 5.72, "optB86b-vdW": 5.83}, "vacancy's formation energy, eV": {"against pure Nb": {"r²SCAN": 1.35, "PBEsol": 1.87, "RPBE": 1.36, "optB86b-vdW": 1.57}}, "binding energy of the lowest pair, eV": {"r²SCAN": 0.02, "PBEsol": 0.01, "RPBE": 0.01, "optB86b-vdW": 0.01}, "activation energy at a fixed concentration of vacancies, eV": {"r²SCAN": 5.87, "PBEsol": 6.15, "RPBE": 5.71, "optB86b-vdW": 5.82}, "r²SCAN binding energy of a pair 5.37 Å apart, eV": 0.02, "the path's highest hop that moves the guest": {"in which": "the guest moves 2.91 Å", "its top over the lowest pair, eV": {"r²SCAN": 1.99, "PBEsol": 2.02, "RPBE": 1.89, "optB86b-vdW": 1.95}}, "directions": "That barrier is for travel within the (0 0 1) plane or any equivalent. A vacancy that goes further than 5.6 Å from the guest wasn't tried, and might open more directions at that barrier.", "migration barrier in all three dimensions (an upper bound), eV": {"r²SCAN": 8.58, "PBEsol": 8.88, "RPBE": 8.24, "optB86b-vdW": 8.54}, "agreement": "r²SCAN, PBEsol, RPBE and optB86b-vdW put the migration barrier from 5.72 to 6.16 eV, a spread of 7% of r²SCAN's value."}, "rates": {"about": "Each is log₁₀ of a rate in s⁻¹, as ν exp(−E/kT) with that functional's energy. ν is 5.4 THz, the frequency in a sine-shaped well of the limiting hop's r²SCAN height, length and mass. That leaves out the entropy and the number of equivalent hops, which can add two or more decades, and an error of 0.1 eV is 0.75 decades at 400 °C.", "one pair's passages over the highest saddle": {"100 °C": {"r²SCAN": -66.8, "PBEsol": -70.5, "RPBE": -64.5, "optB86b-vdW": -66.0}, "400 °C": {"r²SCAN": -31.3, "PBEsol": -33.4, "RPBE": -30.1, "optB86b-vdW": -30.9}, "800 °C": {"r²SCAN": -14.9, "PBEsol": -16.2, "RPBE": -14.1, "optB86b-vdW": -14.6}}}, "the lowest form, in r²SCAN": {"form": "The guest is on a site of Nb, 0.01 Å from its centre. Empty site: Nb (5.4 Å from the guest).", "guest's nearest atoms' distances, Å": {"B": [2.41, 2.41, 2.41, 2.41, 2.41, 2.41, 2.41, 2.41, 2.41, 2.41, 2.41, 2.41], "Nb": [3.09, 3.09, 3.1, 3.1, 3.11, 3.11]}, "guest's Bader charge, e": 0.88, "guest's Bader volume, Å³": 2.8, "guest's moment, μB": 0.0, "relaxation volume, Å³": -7.3, "atoms around the guest (x y z from it, Å)": "B -1.53 -0.88 -1.64; B 1.53 -0.88 1.64; B 1.53 -0.88 -1.64; B -1.53 -0.88 1.64; B -1.53 0.89 1.63; B 1.53 0.89 -1.63; B -1.53 0.89 -1.63; B 1.53 0.89 1.63; B 0.00 -1.77 1.63; B 0.00 -1.77 -1.63; B 0.00 1.78 1.63; B 0.00 1.78 -1.63; Nb -1.54 -2.68 0.00; Nb 1.54 -2.68 0.00; Nb -3.10 0.01 0.00; Nb 3.10 0.01 0.00; Nb -1.55 2.69 0.00; Nb 1.55 2.69 0.00; Nb 0.00 0.00 3.34; Nb 0.00 0.00 -3.34"}, "the highest saddle, in r²SCAN": {"on a hop in which": "an atom of Nb moves 3.06 Å", "that atom's nearest atoms' distances, Å": {"B": [2.08, 2.08, 2.28, 2.29, 2.5, 2.5, 2.52, 2.52], "Li": [2.51]}, "guest's nearest atoms' distances, Å": {"B": [2.18, 2.18, 2.3, 2.3, 2.31, 2.31, 2.56, 2.56, 2.58, 2.58], "Nb": [2.51, 2.79, 2.8]}, "guest's Bader charge, e": 0.85, "guest's Bader volume, Å³": 2.7, "guest's moment, μB": 0.02, "relaxation volume, Å³": -1.1, "atoms around the guest (x y z from it, Å)": "B -1.21 0.71 1.67; B -1.21 0.71 -1.67; B -1.19 -1.06 1.66; B -1.19 -1.06 -1.66; B 0.33 1.57 1.66; B 0.33 1.57 -1.66; Nb 2.19 -1.23 0.00; B 0.40 -1.93 1.63; B 0.40 -1.93 -1.63; B 1.88 0.63 -1.64; B 1.89 0.63 1.64; Nb -2.79 -0.18 0.00; Nb -1.23 2.51 0.00; B 1.87 -1.08 2.04; B 1.87 -1.07 -2.05; Nb -1.14 -2.83 0.00; Nb 1.89 2.41 0.00; Nb 0.31 -0.17 3.42; Nb 0.31 -0.17 -3.42"}, "path": {"about": "Energies here are r²SCAN's with the quicker settings, over form A, which is the lowest with the final ones. These hops can be repeated without end, and each round advances the guest by 1.55 Å along [1 1 0] on average.", "forms": {"A": {"energy, eV": 0.0, "form": "The guest is on a site of Nb, 0.01 Å from its centre. Empty site: Nb (5.4 Å from the guest)."}, "B": {"energy, eV": 0.58, "form": "The guest is on a site of Nb, 0.09 Å from its centre. Empty site: Nb (3.0 Å from the guest)."}}, "hops": [{"from": "B", "to": "B", "in which": "an atom of Nb moves 3.06 Å", "top, eV": 5.89}, {"from": "B", "to": "B", "in which": "the guest moves 2.91 Å", "top, eV": 1.97}]}, "notes_on_the_results": {"doubts": ["In r²SCAN this ideal crystal would gain by forming vacancies at any chemical potentials, so a real one probably differs from it, and nothing is given for an equilibrium."]}, "run_times": ["r²SCAN relaxation of the perfect supercell, in our DFT code (192 atoms): 84 s on 16 vCPUs (AMD EPYC).", "r²SCAN single points at the full cutoff, on the fine mesh with a search for lower electronic states, and on the coarse mesh, in our DFT code, 2 runs (191 to 192 atoms): 730 to 821 s each on 16 vCPUs (AMD EPYC).", "single points in PBEsol, RPBE, optB86b-vdW, in our DFT code, 2 runs (191 to 192 atoms): 158 to 238 s each on 8 vCPUs (AMD EPYC).", "relaxations of a reference crystal or molecule in each functional, in our DFT code, 8 runs (1 to 36 atoms): 5 to 49 s each on 8 vCPUs (AMD EPYC).", "a search for forms and paths with the learned potential PET-OMat-S 1.0, which only proposes structures (191 atoms): 1,052 s on 8 vCPUs (AMD EPYC).", "a stretch of the search for the lowest path, which is many r²SCAN relaxations and elastic bands, in our DFT code (191 atoms): 102 s on one H100.", "r²SCAN single points at the full cutoff, on the fine mesh with a search for lower electronic states, and on the coarse mesh, in our DFT code, 5 runs (191 to 192 atoms): 32 to 61 s each on one H100.", "single points in PBEsol, RPBE, optB86b-vdW, in our DFT code, 2 runs (191 to 192 atoms): 14 to 49 s each on one H100.", "a search for single sites' forms with the learned potential PET-OMat-S 1.0, which only proposes structures, 2 runs (191 to 192 atoms): 114 to 722 s each on 4 vCPUs (AMD EPYC).", "r²SCAN relaxations of one site, in our DFT code, 2 runs (191 to 192 atoms): 99 to 152 s each on 8 vCPUs (AMD EPYC, Intel Xeon 6975P-C)."]}